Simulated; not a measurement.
{"formula": "Li2FeBr4", "space_group": "Cmmm", "property": "magnetocrystalline anisotropy and orbital moments", "method": {"name": "r²SCAN with spin–orbit coupling, by second variation with a local stand-in for r²SCAN's exchange–correlation kernel in the spins' response", "program": "dft", "known_error": "On insulators with first-row d³ or high-spin d⁵ ions in our tests, it missed the measured anisotropy by up to 0.35 meV per magnetic atom."}, "notes": ["The finest k-mesh has 1,440 points, with 180 empty bands and a smearing of 0.1 eV.", "An element's sites are numbered as they come in the structure.", "The remaining notes are on the crystal's structure and ground state.", "In our tests on five chlorides and bromides, the gap in r²SCAN with a U was up to 1.5 eV too narrow.", "r²SCAN+U can choose the wrong magnetic order, or give one to a crystal that really has none."], "caution": "Some of these results are doubtful; see the notes after them.", "structure": {"cell": {"a": 7.832, "b": 10.814, "c": 3.877}, "sites": [["Li", "4e", 0.25, 0.25, 0], ["Fe", "2c", 0.5, 0, 0.5], ["Br", "4g", 0.2649, 0, 0], ["Br", "4j", 0, 0.2579, 0.5]], "relaxed_in": "r²SCAN+U (U = 2.5 eV on Fe)", "starting_structure": "a calculated one from the Materials Project"}, "values": {"anisotropy_constant_MJ_per_m3": null}, "ground_state": {"method": "r²SCAN+U", "program": "dft", "energy_above_hull_meV_per_atom": 2, "magnetic_order": "antiferromagnetic"}, "notes_on_the_results": {"notes": ["None of the figures below is given as a value, since r²SCAN loses the gap that the crystal has in its ground state.", "Spin–orbit coupling is added to the collinear state by second variation. In r²SCAN the spin moments within atomic spheres are Fe ±3.58, Br1 ±0.07, Br2 ±0.04 μB. This calculation leaves out the U, so its moments and gap differ from the ground state's.", "The easiest direction comes out as a. Spins along c cost 1.54 meV per magnetic atom more, and along b, the hardest, 1.73. The barrier between the first two is K = 1.50 MJ/m³, to within about 1.16 from the k-points and their smearing.", "Orbital moments within atomic spheres, in second variation, with the spins along a and then along c, and positive where parallel to the atom's spin: Fe 0.132 and 0.065; Br1 0.004 and 0.002; Br2 0.002 and 0.001 μB.", "In the calculated order, spins are parallel out to 3.88 Å, and opposed in all of the Fe–Fe pairs at 6.68 Å and in all at 7.72 Å. The real crystal's pattern can be another."]}, "run_times": {"this_property": ["r²SCAN single point with force-theorem magnetic anisotropy (14 atoms, 32 k-points, spin-polarised): 65 s on 4 vCPUs (AMD EPYC).", "r²SCAN single point with force-theorem magnetic anisotropy, 2 runs (14 atoms, 180 k-points, spin-polarised): 53 s and 3.6 min (1,440-point k-mesh for the non-self-consistent bands) on 16 vCPUs (AMD EPYC).", "pymatgen, Ewald sums of magnetic dipoles: 1 s on 4 vCPUs (AMD EPYC).", "Together these used 76 vCPU-minutes."]}}